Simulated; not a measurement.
{"formula": "C26H18Cl6N2O2", "space_group": "P-1", "property": "Bader charges", "method": {"name": "r²SCAN+rVV10, with Bader's analysis of the density", "program": "our DFT code", "known_error": "In our tests on over 100 crystals, our DFT code's and VASP's mean charges of an element differed by 0.01 e in the median, and by about 0.3 e at most, in perchlorates, where our DFT code's match a calculation with all the electrons."}, "notes": ["Sites are numbered by element in the order of the structure's list, and are given only where an element's atoms differ by 0.05 e or more.", "A Bader charge is not an oxidation state: in a salt it's usually smaller, and in an alloy it also counts how the atoms share the space.", "Our own script averages the atoms' charges, and gives any maximum of the density on a bond between two like atoms of a non-metal or metalloid to those atoms.", "The remaining notes are on the crystal's structure and ground state.", "In a crystal of molecules, the gap in r²SCAN+rVV10 was typically 35 to 45% narrower than by G₀W₀ in our tests."], "values": {"mean_charges_e": {"C": 0.17, "H": 0.09, "O": -1.14, "N": -1.27, "Cl": -0.19}, "charges_of_unlike_sites_e": {"C1": -0.03, "C2": -0.04, "C3": -0.01, "C4": -0.01, "C5": 0.01, "C6": -0.03, "C7": -0.03, "C8": 0.02, "C9": -0.03, "C10": 0.33, "C11": 0.42, "C12": 0.48, "C13": 1.14, "H1": 0.06, "H2": 0.06, "H3": 0.07, "H4": 0.09, "H5": 0.1, "H6": 0.05, "H7": 0.08, "H8": 0.04, "H9": 0.23}, "mean_basin_volumes_Å3": {"C": 10.2, "H": 6.4, "O": 13.3, "N": 16.0, "Cl": 30.2}}, "structure": {"cell": {"a": 5.529, "b": 10.137, "c": 11.918, "alpha": 71.2, "beta": 91.25, "gamma": 82.15}, "sites": [["C", "2i", 0.0135, 0.1579, 0.379], ["C", "2i", 0.0263, 0.5685, 0.6138], ["C", "2i", 0.0501, 0.3741, 0.9756], ["C", "2i", 0.1361, 0.6086, 0.9527], ["C", "2i", 0.1617, 0.382, 0.326], ["C", "2i", 0.1727, 0.7925, 0.5617], ["C", "2i", 0.1813, 0.2436, 0.324], ["C", "2i", 0.1895, 0.4821, 0.9277], ["C", "2i", 0.1904, 0.6559, 0.5572], ["C", "2i", 0.3175, 0.0659, 0.8131], ["C", "2i", 0.3266, 0.4748, 0.264], ["C", "2i", 0.3614, 0.6091, 0.2536], ["C", "2i", 0.3825, 0.4633, 0.8524], ["H", "2i", 0.0274, 0.0519, 0.375], ["H", "2i", 0.0465, 0.4608, 0.6134], ["H", "2i", 0.0867, 0.277, 0.955], ["H", "2i", 0.2411, 0.6931, 0.9154], ["H", "2i", 0.2655, 0.6803, 0.2939], ["H", "2i", 0.3042, 0.8598, 0.52], ["H", "2i", 0.3256, 0.2047, 0.2777], ["H", "2i", 0.3362, 0.6163, 0.5116], ["H", "2i", 0.3637, 0.1506, 0.8436], ["O", "2i", 0.491, 0.4286, 0.1956], ["N", "2i", 0.4553, 0.3531, 0.8202], ["Cl", "2i", 0.0068, 0.0483, 0.8353], ["Cl", "2i", 0.3694, 0.1147, 0.6594], ["Cl", "2i", 0.5063, 0.9061, 0.8951]], "relaxed_in": "r²SCAN+rVV10", "starting_structure": "a measured one from the Crystallography Open Database"}, "ground_state": {"method": "r²SCAN+rVV10", "program": "our DFT code", "energy_above_hull_meV_per_atom": 297, "magnetic_order": "none"}, "notes_on_the_results": {"notes": ["The remaining notes are on the crystal's structure and ground state.", "Its volume ends 6% smaller than in the measured structure from which it began. The calculation leaves out thermal and zero-point expansion."]}, "run_times": {"this_property": ["Our DFT code, r²SCAN+rVV10 single point with Bader charges (54 atoms, 72 k-points): 41 s on 16 vCPUs (AMD EPYC)."]}}